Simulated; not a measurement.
{"formula": "K2PbBi2", "space_group": "C2/m", "property": "orbital make-up of the electronic states", "method": {"name": "r²SCAN+rVV10, with Löwdin's projections of the states", "program": "our DFT code", "known_error": "In our tests on 61 crystals, our DFT code and VASP agreed within 0.05 eV on a centre and 1 point on a share nine times in ten, but another choice of orbitals often changes a share by 10 to 60% of itself, and typically moves a centre by 0.1 eV, or by 0.3 for an early metal's d and 0.7 for a metal's p."}, "notes": ["Our DFT code projects the states on free atoms' orbitals, made orthogonal by Löwdin's method, and our own script averages over energy, so counts and shares are approximate.", "A shell's centre is the mean energy of the middle 80% of its filled states, over all its element's atoms, and its marks are the means around their 10% and 90% points. Its count includes its share of the bonds, so a formally empty shell has one too.", "Energies are from the valence-band top, and states are counted down to −17 eV. A shell may have gaps between its marks, so its centre is a mean and needn't be a level. Weight in a distant band can pull a mark far out, and the centre too.", "The shares of the highest filled and the lowest empty state are means over any states that are degenerate with them. Those within 0.3 eV can differ, since a flatter band nearby can outweigh that state.", "The rest of the states lies in shells that aren't named, such as most elements' outer s, or in no orbital, as between the atoms. Most metals' empty p shells aren't projected on, so their neighbours' counts and shares take in part of that weight.", "These states are calculated without spin–orbit coupling, which would split Bi 6p and Pb 6p, and could mix or swap the make-up of the band edges.", "The remaining notes are on the crystal's structure and ground state.", "Without spin–orbit coupling, the gap in r²SCAN+rVV10 of a compound of Pb, Bi or Po can be far wider than the real one, as it is in PbTe and Bi₂Te₃.", "With spin–orbit coupling a gap in r²SCAN+rVV10 is usually too narrow, so it needn't be nearer the real one than the gap without."], "structure": {"cell": {"a": 12.76, "b": 5.722, "c": 11.538, "beta": 116.26}, "sites": [["K", "4i", 0.0025, 0, 0.1753], ["K", "4i", 0.1695, 0, 0.593], ["Pb", "4i", 0.2871, 0, 0.1513], ["Bi", "4i", 0.3643, 0, 0.9311], ["Bi", "4i", 0.4677, 0, 0.6131]], "relaxed_in": "r²SCAN+rVV10", "starting_structure": "a calculated one from the Alexandria database"}, "values": {"filled_shells": {"K 3p": {"electrons_per_atom": 6.0, "centre_eV": -15.07, "lower_mark_eV": -15.2, "upper_mark_eV": -15.0}, "Pb 6s": {"electrons_per_atom": 1.8, "centre_eV": -8.34, "lower_mark_eV": -10.7, "upper_mark_eV": -4.4}, "Pb 6p": {"electrons_per_atom": 2.4, "centre_eV": -2.26, "lower_mark_eV": null, "upper_mark_eV": -0.7}, "Bi 6s": {"electrons_per_atom": 1.8, "centre_eV": -10.51, "lower_mark_eV": -11.7, "upper_mark_eV": -7.4}, "Bi 6p": {"electrons_per_atom": 3.7, "centre_eV": -1.87, "lower_mark_eV": -4.6, "upper_mark_eV": -0.4}}, "shares_within_0.3_eV_of_the_valence_band_top_percent": {"Bi 6p": 80, "Pb 6p": 7, "Pb 6s": 4, "Bi 6s": 1, "the rest": 7}, "shares_within_0.3_eV_of_the_conduction_band_bottom_percent": {"Bi 6p": 48, "Pb 6p": 21, "Bi 6s": 7, "Pb 6s": 7, "the rest": 16}, "shares_of_the_highest_filled_state_percent": {"Bi 6p": 96, "the rest": 4}, "shares_of_the_lowest_empty_state_percent": {"Bi 6p": 57, "Pb 6p": 12, "Pb 6s": 10, "Bi 6s": 5, "the rest": 16}}, "ground_state": {"method": "r²SCAN+rVV10", "program": "our DFT code", "energy_above_hull_meV_per_atom": 14, "magnetic_order": "none"}, "notes_on_the_results": {"notes": ["Part of Pb 6p lies far down, among the s bands, which pull its lower mark down to −7.2 eV, so that isn't given as a value.", "The highest energy at which K 3p holds most of the states is −14.96 eV, and the next band begins 2.80 eV above that.", "The remaining notes are on the crystal's structure and ground state.", "Spin–orbit coupling takes the ground state's density of states at the Fermi level from 0.00 to 0.09 per eV per atom."]}, "run_times": {"this_property": ["Our DFT code, r²SCAN+rVV10 single point with density of states (10 atoms, 6×6×6 k-mesh, 11×11×11 k-mesh for the density of states): 69 s on 16 vCPUs (Intel Xeon)."]}}